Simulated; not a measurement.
{"formula": "ScZnAl2", "space_group": "P4/mmm", "property": "relaxed structure and formation energy", "method": {"name": "r²SCAN", "program": "dft", "known_error": "On alloys and other crystals with few anions or none in our tests, it missed measured formation enthalpies by 0.05 eV per atom and volumes by 1.5% on average. Its competing phases and elements may have used any of our builds. Put on one zero, their energies agreed within 0.13 meV per atom in nine of ten, but about one magnetic run in fifty ended in another state."}, "notes": ["A learned potential took the relaxation's first steps, and DFT finished it. No distortion of lower symmetry was looked for, except any that an order of spins or orbitals brings, so the crystal may be unstable against one.", "The hull is built from a list of measured and predicted phases of these elements, in the same method. Most of those were relaxed by a learned potential and then loosely by DFT, which in a few left the potential's cell as it was.", "In our tests the cohesive energies of 22 transition metals missed by 0.4 eV per atom on average, and a compound carries its elements' errors in proportion.", "The states at the Fermi level are averaged over about 0.1 eV.", "The formation energy is relative to hcp Sc (ferromagnetic in r²SCAN, unlike the real metal; the moments lower that metal by about 40 meV per Sc atom), hcp Zn and fcc Al.", "Our list of phases has no other structure of this formula, so none was compared."], "values": {"formation_energy_eV_per_atom": -0.445, "energy_above_hull_meV_per_atom": 3, "cohesive_energy_eV_per_atom": 3.62, "band_gap_eV": 0.0, "states_at_fermi_level_per_eV_per_atom": 0.29, "unenhanced_sommerfeld_coefficient_mJ_per_K2_per_mol_of_atoms": 0.68, "density_g_per_cm3": 4.07, "volume_Å3_per_atom": 16.76, "magnetic_order": "none", "dimensions_of_bonding": 3, "is_polar": false, "nearest_neighbours_Å": {"Sc–Al": 2.87, "Zn–Al": 2.87}, "neighbours": {"Sc": "8 Al at 2.87 Å and 4 Zn at 2.88 Å [cuboctahedron]", "Zn": "8 Al at 2.87 Å and 4 Sc at 2.88 Å [cuboctahedron]", "Al": "4 Sc at 2.87 Å, 4 Zn at 2.87 Å and 4 Al at 2.88 Å [cuboctahedron]"}, "lowest_mixture_of_other_formulas": [{"formula": "Sc2ZnAl5", "space_group": "Pbam", "share_of_atoms": 0.8, "formation_energy_eV_per_atom": -0.47, "structure_is_by_analogy": true}, {"formula": "ScZn3", "space_group": "Pnma", "share_of_atoms": 0.2, "formation_energy_eV_per_atom": -0.359, "structure_is_by_analogy": true}], "energy_above_that_mixture_meV_per_atom": 3}, "structure": {"cell": {"a": 4.07, "c": 4.049}, "sites": [["Sc", "1a", 0, 0, 0], ["Zn", "1c", 0.5, 0.5, 0], ["Al", "2e", 0, 0.5, 0.5]], "relaxed_in": "r²SCAN", "before_relaxation": {"source": "a calculated one, made by putting other elements into a structure from the Materials Project or the Crystallography Open Database and relaxing it with the learned potential PET-OMat", "space_group": "P4/mmm", "cell": {"a": 4.1, "c": 4.067}, "sites": [["Sc", "1a", 0, 0, 0], ["Zn", "1c", 0.5, 0.5, 0], ["Al", "2e", 0, 0.5, 0.5]]}}, "notes_on_the_results": {"notes": ["The relaxed crystal is itself among the listed phases, one from Alexandria.", "No lower state came from starting with parallel or opposed spins."]}, "run_times": {"relaxation_and_ground_state": ["The learned potential PET-MAD, first guess at the structure, which DFT may not use (4 atoms): 13 s on 4 vCPUs (AMD EPYC).", "r²SCAN single point, 9 runs: from 3 s to 7 s (both of those: 4 atoms, 432 k-points, spin-polarised, light settings) on 4 vCPUs, summing to 40 s.", "r²SCAN relaxation (4 atoms, 588 k-points, 6 steps): 6 s on 4 vCPUs (Intel Xeon 6975P-C).", "r²SCAN relaxation (4 atoms, 3,168 k-points, 4 steps): 6 s on 16 vCPUs (AMD EPYC).", "r²SCAN single point with band energies (4 atoms, 640 k-points, bands at 283 k-points): 8 s on 4 vCPUs (Intel Xeon).", "Together these used 6.1 vCPU-minutes."]}}